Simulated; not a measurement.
{"formula": "YSc2InO", "space_group": "P4/mmm", "property": "electric field gradients and quadrupole couplings", "method": {"name": "r²SCAN", "program": "dft", "known_error": "In our tests on 74 crystals, 83 quadrupole couplings of various elements lay typically 10% from the measured ones, and within 25% four times in five, though small ones can be far off."}, "notes": ["The gradients are for atoms at rest. Vzz is the tensor's principal value of largest size. A coupling is the size of eQVzz/h, for the isotope's tabulated quadrupole moment Q (Stone, IAEA, INDC(NDS)-0833, 2021).", "Spin–orbit coupling is left out, which can move the gradients at and beside In. In our tests it moved some heavy elements' by next to nothing, and Bi's in Bi₂Se₃ by over half."], "caution": "Some of these results are doubtful; see the notes after them.", "values": {"sites": {"Y": {"Vzz_1e21_V_per_m2": -2.0, "asymmetry": 0.0}, "Sc": {"Vzz_1e21_V_per_m2": -2.47, "asymmetry": 0.12, "isotope": "45Sc", "quadrupole_coupling_size_MHz": 13.1, "highest_NQR_line_MHz": 2.81}, "In": {"Vzz_1e21_V_per_m2": 3.61, "asymmetry": 0.0, "Vzz_axis": "along c", "isotope": "115In", "quadrupole_coupling_size_MHz": 67.4, "highest_NQR_line_MHz": 11.2}, "O": {"Vzz_1e21_V_per_m2": -0.89, "asymmetry": 0.0, "isotope": "17O", "quadrupole_coupling_size_MHz": 0.55, "highest_NQR_line_MHz": 0.165}}}, "structure": {"cell": {"a": 4.484, "c": 4.714}, "sites": [["Y", "1a", 0, 0, 0], ["Sc", "2e", 0, 0.5, 0.5], ["In", "1c", 0.5, 0.5, 0], ["O", "1b", 0, 0, 0.5]], "relaxed_in": "r²SCAN", "starting_structure": "a calculated one from the Alexandria database"}, "ground_state": {"method": "r²SCAN", "program": "dft", "energy_above_hull_meV_per_atom": 35, "magnetic_order": "none"}, "notes_on_the_results": {"notes": ["By Löwdin's projections, In's p orbital along the axis of Vzz holds 0.97 electrons, and the two across it 0.95 each on average. These counts move charge from anions to cations, so they compare only between sites with like neighbours, and to about 0.03 electron. In our tests an imbalance of under 0.2 electron followed the gradient poorly.", "At Y, Sc and O, a coarser mesh of k-points may change the gradient by up to a quarter, or by 0.04 × 10²¹ V/m² where it is small."]}, "run_times": {"this_property": ["r²SCAN single point with electric field gradients, 2 runs (5 atoms): 13 s (1,936 k-points) and 23 s (3,888 k-points) on 4 vCPUs (AMD EPYC).", "r²SCAN single point (5 atoms, 896 k-points): 11 s on 4 vCPUs (AMD EPYC).", "Together these used 3.1 vCPU-minutes."]}}